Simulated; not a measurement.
{"series": "Guests making the same hops into vacancies of amorphous Ni₅₀Ta₅₀, in which only the guest changes", "guest": "La", "host": "amorphous Ni₅₀Ta₅₀", "what": "One La atom on a site of Ni or Ta, hopping into a vacancy of that site's element beside it. A real glass needn't diffuse by vacancies, which can close up, above all when it's warm.", "method": "Plane-wave PAW DFT in our DFT code, in neutral cells at the host's own lattice, with a Gaussian smearing of 0.1 eV and no vibrational terms. r²SCAN relaxed the atoms to about 0.025 eV/Å, and ran climbing-image elastic bands to 0.06, at the one k-point (¼, ¼, ¼) and without the program's default test that a top has only one unstable direction. Its energies are single points with a search for lower electronic states, on a shifted 2×2×2 mesh, with a smooth cutoff centred on 510 eV, and are extrapolated to no smearing. PBEsol and RPBE have the same structures, scaled to the host's volume in that functional, with no relaxation or search of their own, so a very low barrier can come out negative. They start from r²SCAN's state, or for a foreign guest from V to Ni afresh, with a moment on it.", "search": "The learned potential PET-MAD-S 1.6 tried 96 random vacancies, each with up to three of its nearest like atoms. 76 stayed open at both ends of a hop with a barrier, and each took its easiest such hop. r²SCAN ran 12 of them for the host's own atom, and these are among those that it confirmed. So they aren't a fair sample of all its sites, and probably favour that atom over a guest. A guest starts from that atom's band. The potential also relaxed three bowed paths for it, and r²SCAN ran the lowest that went another way, if that was about as low. Other neighbours' hops, and the vacancy's way back round the guest, weren't tried.", "definitions": "The substitution energy is that of exchanging a host atom for the guest, with both elements as reservoirs. It and the binding count from any lower state to which the host relaxed once its atom was put back (host_settled_by_eV). A vacancy's formation energy is against its own element too. The binding is positive where the guest makes the vacancy cheaper to form. The barrier is the path's top over its start. The activation over the host's own atom is the guest's barrier, less that atom's on the same hop and less the binding. An element's reference is its crystal, relaxed in each functional: double hexagonal close-packed La; face-centred cubic Ni (μB an atom: 0.7 in r²SCAN, 0.6 in PBEsol, 0.7 in RPBE); body-centred cubic Ta. A rate is (kT/h) exp(−barrier/kT), with that prefactor assumed, for a guest that is already at the start. It ignores the hop back, and so is no rate of diffusion. Neighbours lie within 0.45 Å of the sum of the two covalent radii. Charges and volumes are Bader's, and are null where the program warned of unstable basins at or beside the guest, and for Be, whose charges proved erratic. Moments are Hirshfeld's, and in a host that is otherwise no magnet a small one on the cell alone may be an artefact. atoms_near lists those within 3.6 Å of the guest, by their x, y and z from it in Å. band is at the one k-point, and gives each image's distance of the guest from its start in Å, and its energy in eV. Of the other bands, an unfinished one was usually stopped as too high, so its top is no saddle, and one to no well ends under 0.05 eV below its top. band's_warnings are the program's own codes. estimated_change_at_a_relaxed_volume_eV comes from the pressures and the bulk modulus, and isn't included in any value.", "lab_check": "This missed its check. In 14 cases in glasses of metals alone, changes between guests in the main method's mean activation over the host's own atom were set against those in measured activation energies of diffusion (Hahn et al., 1987; Dörner and Mehrer, 1991; Sharma et al., 1994; Faupel et al., 2003). They were off by a mean of 0.28 eV, or 99% of their measured size, and 3 of the 6 over 0.3 eV had the right sign. No barrier, binding, substitution energy or vacancy's energy was checked by itself.", "known_errors": "Sites differ, and one guest's barriers in one host scatter by a median 60% of their mean. A missed path leaves a barrier too high. Twice as many bowed paths from another seed moved 48 barriers by a mean of 0.000 eV (0.0% of their mean size). Going from the one k-point to the mesh moved 1309 barriers of voids and vacancies by a mean of 0.05 eV (5% of their mean size), and a 3×3×3 mesh then moved 16 voids' barriers by a mean of 0.02 eV (1% of their mean size). VASP's r²SCAN, on the same structures, differed from 23 barriers by a mean of 0.005 eV (0.5% of their mean size). The test of a top's order left 13 voids' barriers unchanged, 12 of them in metallic glasses. Three more, in trial cells of nitrides, gave no comparison, as the repeat found a lower start. No larger cell was tried.", "the_host": {"cells": "3 periodic cells with no surface, chosen from four or five for a low energy and no strong Bragg peak, though so small a cell can be partly ordered or demixed. Learned potentials quenched them from the melt (NEP89, under 1 GPa, at about 2 and 8 K/ps). The learned PET-MAD-S 1.6 annealed each briefly and kept whichever of 450 or more local disturbances, swaps of unlike atoms among them, lowered it, and r²SCAN relaxed it to about zero stress. Such a glass can still settle further, and a deposited film can be more porous, less pure or crystalline.", "atoms_in_a_cell": {"Ni": 50, "Ta": 50}, "in_r²SCAN_without_spin": {"density_g_cm3": 13.91, "one_cell's_rough_bulk_modulus_GPa": 230, "states_at_the_Fermi_level_per_eV_and_atom": 0.83, "mean_Bader_charges_e": {"Ni": -0.81, "Ta": 0.81}}}, "over_the_hops": {"on_Ni_sites": {"substitution_energy_eV": {"count": 2, "mean": {"r²SCAN": 3.46, "PBEsol": 3.15, "RPBE": 3.24}, "r²SCAN's_range": [2.72, 4.2], "r²SCAN's_standard_error": 0.74, "methods'_agreement_beyond_0.05_eV": {"on_each_member's_sign": {"agree": 2, "disagree": 0}, "on_each_pair's_order": {"agree": 1, "disagree": 0}}}, "binding_to_the_vacancy_eV": {"count": 1, "mean": {"r²SCAN": 0.44, "PBEsol": 0.45, "RPBE": 0.46}, "methods'_agreement_beyond_0.05_eV": {"on_each_member's_sign": {"agree": 1, "disagree": 0}}}, "barrier_eV": null, "activation_over_the_host's_own_atom_eV": null}, "on_Ta_sites": {"substitution_energy_eV": {"count": 2, "mean": {"r²SCAN": 2.7, "PBEsol": 2.32, "RPBE": 2.44}, "r²SCAN's_range": [2.55, 2.84], "r²SCAN's_standard_error": 0.15, "methods'_agreement_beyond_0.05_eV": {"on_each_member's_sign": {"agree": 2, "disagree": 0}, "on_each_pair's_order": {"agree": 1, "disagree": 0}}}, "binding_to_the_vacancy_eV": null, "barrier_eV": null, "activation_over_the_host's_own_atom_eV": null}}, "hops": [{"hop": 1, "cell": 1, "between_sites_of": "Ni", "no_barrier": "From both sites the guest relaxed to within 1 Å of one place, so it makes no hop between them.", "no_binding": "The guest's places with and without the vacancy are 1.8 Å apart, so the difference between two sites might count as binding.", "doubts": ["At the start, the guest lies over 1 Å from its place in the hop of the host's own atom."], "substitution_energy_eV": {"r²SCAN": 4.2, "PBEsol": 3.81, "RPBE": 3.96}, "barrier_of_the_host's_own_atom_eV": {"r²SCAN": 0.93, "PBEsol": 0.86, "RPBE": 0.83}, "vacancy's_formation_energy_with_no_guest_eV": {"r²SCAN": 1.58, "PBEsol": 1.68, "RPBE": 1.55}, "in_r²SCAN": {"with_no_vacancy": {"distance_from_the_site_Å": 0.6, "neighbours": {"Ni": {"count": 4, "shortest_Å": 2.49, "mean_Å": 2.84}, "Ta": {"count": 10, "shortest_Å": 2.61, "mean_Å": 3.09}}, "charge_e": 0.24, "volume_Å³": 18.8, "moment_μB": 0.0}, "at_the_start": {"neighbours": {"Ni": {"count": 3, "shortest_Å": 2.92, "mean_Å": 3.28}, "Ta": {"count": 12, "shortest_Å": 2.81, "mean_Å": 3.27}}, "charge_e": 0.67, "volume_Å³": 20.8, "moment_μB": 0.0, "atoms_near": "Ta 1.16 0.78 -2.44; Ta -1.56 2.10 1.06; Ta -1.58 -0.48 2.40; Ni -1.33 1.94 -1.73; Ta 0.60 -2.44 1.66; Ta 2.15 -1.83 -1.12; Ta 3.09 0.86 0.01; Ta -2.97 -0.50 -1.13; Ta 1.61 2.77 1.21; Ni 0.09 1.48 3.10; Ni 0.36 -3.42 -0.59; Ta -1.10 -2.38 -2.37; Ta -2.19 -2.83 0.35"}}}, {"hop": 2, "cell": 1, "between_sites_of": "Ni", "no_barrier": "From both sites the guest relaxed to within 1 Å of one place, so it makes no hop between them.", "doubts": ["Some of these results are doubtful; see the notes after them."], "substitution_energy_eV": {"r²SCAN": 2.72, "PBEsol": 2.49, "RPBE": 2.53}, "binding_to_the_vacancy_eV": {"r²SCAN": 0.44, "PBEsol": 0.45, "RPBE": 0.46}, "barrier_of_the_host's_own_atom_eV": {"r²SCAN": 2.12, "PBEsol": 2.13, "RPBE": 1.87}, "vacancy's_formation_energy_with_no_guest_eV": {"r²SCAN": 0.81, "PBEsol": 0.81, "RPBE": 0.8}, "in_r²SCAN": {"with_no_vacancy": {"distance_from_the_site_Å": 0.9, "neighbours": {"Ni": {"count": 6, "shortest_Å": 2.5, "mean_Å": 2.72}, "Ta": {"count": 10, "shortest_Å": 2.87, "mean_Å": 3.35}}, "charge_e": 0.8, "volume_Å³": 18.3, "moment_μB": 0.0}, "at_the_start": {"neighbours": {"Ni": {"count": 9, "shortest_Å": 2.7, "mean_Å": 3.14}, "Ta": {"count": 9, "shortest_Å": 2.85, "mean_Å": 3.32}}, "charge_e": 0.95, "volume_Å³": 19.8, "moment_μB": 0.0, "atoms_near": "Ni -0.11 -2.28 -1.43; Ni 2.47 0.91 -0.73; Ta 0.53 1.76 -2.18; Ni -1.91 2.18 -0.42; Ta 1.34 -1.78 1.90; Ni -2.76 0.37 0.99; Ta -1.11 1.99 2.21; Ni -2.14 0.64 -2.26; Ta -1.65 -1.58 2.31; Ta 1.74 2.07 1.85; Ta -2.54 -2.00 -0.70; Ni -0.57 -3.17 0.89; Ni 3.03 -1.38 -0.37; Ni 3.02 -0.03 1.63; Ta 2.24 -0.88 -2.62"}}, "notes_on_the_results": {"doubts": ["At the start, a host atom lies over 1 Å from its place in the hop of the host's own atom."]}}, {"hop": 3, "cell": 2, "between_sites_of": "Ta", "no_barrier": "From both sites the guest relaxed to within 1 Å of one place, so it makes no hop between them.", "no_binding": "The guest's places with and without the vacancy are 1.4 Å apart, so the difference between two sites might count as binding.", "substitution_energy_eV": {"r²SCAN": 2.84, "PBEsol": 2.46, "RPBE": 2.59}, "barrier_of_the_host's_own_atom_eV": {"r²SCAN": 0.25, "PBEsol": 0.17, "RPBE": 0.26}, "vacancy's_formation_energy_with_no_guest_eV": {"r²SCAN": 1.51, "PBEsol": 1.63, "RPBE": 1.46}, "in_r²SCAN": {"with_no_vacancy": {"distance_from_the_site_Å": 0.2, "neighbours": {"Ni": {"count": 5, "shortest_Å": 2.61, "mean_Å": 2.9}, "Ta": {"count": 10, "shortest_Å": 2.72, "mean_Å": 3.13}}, "charge_e": 0.53, "volume_Å³": 18.7, "moment_μB": 0.0}, "at_the_start": {"neighbours": {"Ni": {"count": 9, "shortest_Å": 2.65, "mean_Å": 3.19}, "Ta": {"count": 10, "shortest_Å": 2.88, "mean_Å": 3.41}}, "charge_e": 1.03, "volume_Å³": 19.8, "moment_μB": 0.0, "atoms_near": "Ni -2.33 1.26 -0.09; Ni 1.96 1.70 0.69; Ni -1.37 -2.36 0.89; Ta -0.44 2.68 0.94; Ta 0.88 -2.53 -1.16; Ta 2.81 -0.83 0.80; Ta -2.09 -1.68 -1.60; Ni -1.81 0.54 -2.62; Ni -1.10 2.66 -1.57; Ni 1.96 -0.38 -2.64; Ni -0.13 -1.11 -3.34; Ni 3.22 0.82 -1.23; Ta 0.94 -2.46 2.39"}}}, {"hop": 4, "cell": 3, "between_sites_of": "Ta", "no_barrier": "From both sites the guest relaxed to within 1 Å of one place, so it makes no hop between them.", "no_binding": "The guest's places with and without the vacancy are 2.0 Å apart, so the difference between two sites would count as binding.", "doubts": ["At the start, the guest lies over 1 Å from its place in the hop of the host's own atom."], "substitution_energy_eV": {"r²SCAN": 2.55, "PBEsol": 2.19, "RPBE": 2.29}, "barrier_of_the_host's_own_atom_eV": {"r²SCAN": 0.15, "PBEsol": 0.1, "RPBE": 0.17}, "vacancy's_formation_energy_with_no_guest_eV": {"r²SCAN": 2.99, "PBEsol": 3.06, "RPBE": 2.75}, "in_r²SCAN": {"with_no_vacancy": {"distance_from_the_site_Å": 0.1, "neighbours": {"Ni": {"count": 8, "shortest_Å": 2.56, "mean_Å": 3.01}, "Ta": {"count": 9, "shortest_Å": 2.88, "mean_Å": 3.2}}, "charge_e": 0.7, "volume_Å³": 18.5, "moment_μB": 0.0}, "at_the_start": {"neighbours": {"Ni": {"count": 10, "shortest_Å": 2.65, "mean_Å": 2.99}, "Ta": {"count": 9, "shortest_Å": 3.05, "mean_Å": 3.63}}, "charge_e": 1.25, "volume_Å³": 19.4, "moment_μB": 0.0, "atoms_near": "Ni -1.61 0.73 -1.98; Ni -0.51 1.41 2.27; Ni -1.22 2.46 -0.01; Ni 1.48 2.21 1.11; Ni 0.79 -2.71 -0.69; Ni 2.44 -1.50 1.03; Ta 0.25 -2.27 2.02; Ta -1.16 -1.69 -2.32; Ni -1.58 -2.67 0.04; Ni 2.27 1.65 -1.37; Ni 0.98 0.01 -3.15; Ta 1.82 0.16 2.79; Ta 0.23 2.48 -2.32; Ni -3.12 -0.90 -1.06"}}}], "run_times": ["r²SCAN relaxations and elastic bands in our DFT code, for a hop into a vacancy, 7 runs (99 atoms): 23 to 48 s each on one H100.", "searches for lower electronic states, and single points in r²SCAN, PBEsol and RPBE, in our DFT code, 6 runs (99 to 100 atoms): 58 to 183 s each on one H200.", "a search for paths on the learned potential PET-MAD-S 1.6, 4 runs (99 atoms): 43 to 590 s each on 4 vCPUs (AMD EPYC).", "searches for lower electronic states, and single points in r²SCAN, PBEsol and RPBE, in our DFT code, 9 runs (99 to 100 atoms): 56 to 85 s each on one H100.", "r²SCAN relaxations in our DFT code, of a guest on the host's site, 4 runs (100 atoms): 308 to 688 s each on 8 vCPUs (AMD EPYC 9755, Intel Xeon 6975P-C).", "r²SCAN relaxations and elastic bands in our DFT code, for a hop into a vacancy (99 atoms): 27 s on one H200.", "r²SCAN relaxation of an element's crystal in our DFT code, 3 runs (1 to 4 atoms): 7 to 338 s each on 8 vCPUs (AMD EPYC).", "PBEsol relaxation of an element's crystal in our DFT code, 3 runs (1 to 4 atoms): 7 to 19 s each on 8 vCPUs (AMD EPYC).", "RPBE relaxation of an element's crystal in our DFT code, 3 runs (1 to 4 atoms): 8 to 20 s each on 8 vCPUs (AMD EPYC)."]}